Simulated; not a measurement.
{"formula": "K6MgS4", "space_group": "P6_3mc", "property": "relaxed structure and formation energy", "method": {"name": "r²SCAN+rVV10", "program": "dft"}, "notes": ["A learned potential took the relaxation's first steps, and DFT finished it. No distortion of lower symmetry was looked for, except any that an order of spins or orbitals brings, so the crystal may be unstable against one.", "The hull is built from a list of measured and predicted phases of these elements, in the same method. Most of those were relaxed by a learned potential and then loosely by DFT, which in a few left the potential's cell as it was.", "A label such as K1 counts that element's sites, in the structure's order.", "The formation energy is relative to bcc K, hcp Mg and orthorhombic S₈.", "Our list of phases has no other structure of this formula, so none was compared.", "The gap in r²SCAN+rVV10 is typically 20 to 30% too narrow, by our tests."], "values": {"formation_energy_eV_per_atom": -1.415, "energy_above_hull_meV_per_atom": 0, "cohesive_energy_eV_per_atom": 3.2, "band_gap_eV": 2.7, "gap_is_direct": true, "least_direct_gap_eV": 2.7, "density_g_per_cm3": 2.01, "volume_Å3_per_atom": 29.1, "magnetic_order": "none", "dimensions_of_bonding": 3, "is_polar": true, "nearest_neighbours_Å": {"Mg–S": 2.48, "K–S": 3.11}, "neighbours": {"K1": "4 S (2 at 3.11, 1 at 3.13 and 1 at 3.20 Å) [KS₄, with angles of 79, 105, 108 and 137°]", "K2": "6 S at 3.20 to 3.71 Å, 1 Mg at 3.45 Å and 2 K at 3.55 Å [KS₆ octahedron, uneven bonds, angles 69 to 101°]", "Mg": "4 S at 2.48 Å [MgS₄ tetrahedron]", "S1": "1 Mg at 2.48 Å and 9 K (3 at 3.20, 3 at 3.22 and 3 at 3.71 Å)", "S2": "1 Mg at 2.48 Å and 7 K at 3.11 to 3.40 Å"}, "lowest_mixture_of_other_formulas": [{"formula": "K2S", "space_group": "Fm-3m", "share_of_atoms": 0.545, "formation_energy_eV_per_atom": -1.27, "structure_is_from": "the Materials Project"}, {"formula": "K2MgS2", "space_group": "Ibam", "share_of_atoms": 0.455, "formation_energy_eV_per_atom": -1.523, "structure_is_by_analogy": true}], "energy_above_that_mixture_meV_per_atom": -30}, "structure": {"cell": {"a": 9.866, "c": 7.593}, "sites": [["K", "6c", 0.1466, 0.8534, 0], ["K", "6c", 0.4712, 0.5288, 0.3186], ["Mg", "2b", "1/3", "2/3", 0.7036], ["S", "2b", "1/3", "2/3", 0.0302], ["S", "6c", 0.1951, 0.8049, 0.6029]], "relaxed_in": "r²SCAN+rVV10", "before_relaxation": {"source": "a calculated one from the Alexandria database", "space_group": "P6_3mc", "cell": {"a": 9.975, "c": 7.754}, "sites": [["K", "6c", 0.1463, 0.8537, 0], ["K", "6c", 0.4694, 0.5306, 0.3236], ["Mg", "2b", "1/3", "2/3", 0.7099], ["S", "2b", "1/3", "2/3", 0.0329], ["S", "6c", 0.1952, 0.8048, 0.6092]]}}, "notes_on_the_results": {"notes": ["The relaxed crystal is itself among the listed phases, one from Alexandria.", "No moments survive from a start with parallel spins.", "The band gap is direct, at Γ."], "on_the_method": {"known_error": "On compounds with a large volume per atom in our tests, it missed measured formation enthalpies by 0.06 eV per atom and volumes by 1.7% on average. Its competing phases and elements may have used any of our builds. Put on one zero, their energies agreed within 0.13 meV per atom in nine of ten, but about one magnetic run in fifty ended in another state."}}, "run_times": {"relaxation_and_ground_state": ["The learned potential PET-MAD, first guess at the structure, which DFT may not use (22 atoms): 10 s on 4 vCPUs (Intel Xeon).", "r²SCAN+rVV10 single point (22 atoms, 3×3×3 k-mesh, spin-polarised): 30 s on 4 vCPUs (AMD EPYC).", "r²SCAN+rVV10 single point (22 atoms, 80 k-points): 10 s on 16 vCPUs (AMD EPYC).", "r²SCAN+rVV10 relaxation (22 atoms, 3×3×3 k-mesh, 5 steps): 20 s on 16 vCPUs (AMD EPYC).", "r²SCAN+rVV10 single point with band energies (22 atoms, 3×3×3 k-mesh, bands at 40 k-points): 16 s on 16 vCPUs (AMD EPYC).", "r²SCAN+rVV10 single point with band energies (22 atoms, 3×3×3 k-mesh, bands at 3 k-points): 65 s on 4 vCPUs (Intel Xeon).", "Together these used 19 vCPU-minutes."]}}